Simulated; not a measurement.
{"formula": "RbZnP", "space_group": "P-6m2", "property": "spin–orbit splittings at the band edges", "method": {"name": "r²SCAN with spin–orbit coupling", "program": "dft", "known_error": "In our tests on 11 semiconductors with no atom heavier than tellurium, r²SCAN's split-off energies were typically 5% under the measured ones (in Carrier and Wei, arXiv:cond-mat/0403409), while its gaps are usually too narrow, and its spin splittings have had only one test against measurement (Sakano et al., arXiv:1205.3005)."}, "notes": ["The bands, and so the gap, were made self-consistent with spin–orbit coupling, with no atom moved."], "caution": "The crystal's structure or ground state is in some doubt; see the notes after the results.", "structure": {"cell": {"a": 4.062, "c": 5.381}, "sites": [["Rb", "1a", 0, 0, 0], ["Zn", "1d", "1/3", "2/3", 0.5], ["P", "1f", "2/3", "1/3", 0.5]], "relaxed_in": "r²SCAN+rVV10", "starting_structure": "a calculated one from the Alexandria database"}, "values": {"r²SCAN_gap_without_the_coupling_eV": 1.12, "r²SCAN_gap_with_the_coupling_eV": 1.11, "valence_top_at": "A", "conduction_bottom_at": "Γ", "valence_spin_splitting_meV": 0, "valence_spin_splitting_coefficient_α_eV_Å": "under 0.05", "conduction_spin_splitting_meV": 0, "conduction_spin_splitting_coefficient_α_eV_Å": "under 0.05"}, "ground_state": {"method": "r²SCAN+rVV10", "program": "dft", "energy_above_hull_meV_per_atom": 0, "magnetic_order": "none"}, "notes_on_the_results": {"notes": ["Without the coupling, neither edge is a threefold level that lies clear of the other bands, so no split-off energy is given.", "Spins at the valence edge: the band's two branches lie within 1 meV of each other. Near A they have no splitting that is linear in k, or one with a coefficient under 0.05 eV Å.", "Spins at the conduction edge: the band's two branches lie within 1 meV of each other. Near Γ they have no splitting that is linear in k, or one with a coefficient under 0.05 eV Å.", "The remaining notes are on the crystal's structure and ground state.", "At its size, the gap in r²SCAN+rVV10 is typically 20 to 40% too narrow, by our tests, and can be under half the real one."]}, "run_times": {"this_property": ["r²SCAN single point, 2 runs (3 atoms): 6 s (180 k-points) and 7 s (567 k-points) on 4 vCPUs (Intel Xeon).", "r²SCAN single point with band energies, 2 runs (3 atoms, 180 k-points): 6 s (bands at 6 k-points) and 8 s (bands at 79 k-points) on 4 vCPUs (Intel Xeon).", "r²SCAN+SOC single point with band energies (3 atoms, 180 k-points, with a search for the band edges over many further k-points): 16 s on 4 vCPUs (Intel Xeon).", "Together these used 2.9 vCPU-minutes."]}}